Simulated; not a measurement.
{"formula": "CaMn3V4O12", "space_group": "C2/m", "property": "core-level binding energy in X-ray photoemission", "of": {"line": "V 2p3/2"}, "method": {"name": "r²SCAN+U (U = 1.7 eV on Mn and 1 eV on V) without the valence electrons' spin–orbit coupling, with a core electron lifted to the Fermi level on one atom in a supercell of 80 atoms, and the valence electrons relaxed (ΔSCF)", "program": "dft", "known_error": "We have set no line with a U against a measurement. Without one, r²SCAN's own energies in crystals with a gap were usually too high, by up to 1.3 eV for a 1s line and 3.8 for others."}, "notes": ["The spins were started in the crystal's ferromagnetic order. The calculated moment on V, if it is real, would split the line into a multiplet. The hole's spin is lined up with it in the cheaper way, and only that one energy is given. Whether the hole leaves its atom in the same spin state isn't checked.", "The sites of V are numbered as the structure lists them, and a value without a site is the mean over its atoms.", "The energies are the calculation's own, with no measured line to set their scale. In the supercell, the DFT code's search for a lower state of the electrons was off. Satellites, vibrations and surfaces are left out.", "The remaining notes are on the crystal's structure and ground state.", "r²SCAN+U can choose the wrong magnetic order, or give one to a crystal that really has none.", "With a U, an order of the d orbitals can distort a crystal far more than it really does."], "caution": "Some of these results are doubtful; see the notes after them.", "values": {"binding_energy_from_the_fermi_level_eV": 514.72, "binding_energy_from_the_fermi_level_by_site_eV": {"V1": 514.84, "V2": 514.6}, "counted_from": "the Fermi level"}, "structure": {"cell": {"a": 10.417, "b": 7.455, "c": 7.36, "beta": 134.71}, "sites": [["Ca", "2a", 0, 0, 0], ["Mn", "2b", 0, 0.5, 0], ["Mn", "2c", 0, 0, 0.5], ["Mn", "2d", 0, 0.5, 0.5], ["V", "4e", 0.25, 0.25, 0], ["V", "4f", 0.25, 0.25, 0.5], ["O", "4i", 0.3083, 0, 0.129], ["O", "4i", 0.3106, 0, 0.4937], ["O", "8j", 0.0026, 0.1786, 0.3067], ["O", "8j", 0.1824, 0.3032, 0.1745]], "relaxed_in": "r²SCAN+U (U = 1.7 eV on Mn and 1 eV on V)", "starting_structure": "a calculated one from the Materials Project"}, "ground_state": {"method": "r²SCAN+U", "program": "dft", "energy_above_hull_meV_per_atom": 25, "magnetic_order": "ferromagnetic", "kind_of_order_is_decided_in_this_method": false}, "notes_on_the_results": {"notes": ["The crystal has few states at the Fermi level, so the lifted electron may raise that level in the supercell, and the energy with it. In r²SCAN such crystals' lines lay up to 0.8 eV above those with the electron taken out.", "A magnetic oxide or halide that has no gap here may be a false metal, whose orbitals can rearrange throughout the supercell once the hole lowers the symmetry, and so make the hole too cheap. A cell of 40 atoms gives the same cost within 0.1 eV, which shows no sign of such a rearrangement. It doesn't tell whether the real crystal has a gap.", "The DFT code warns that with the hole at V2 the electrons may not have ended in the intended state or in the lowest, so that energy is less sure.", "The remaining notes are on the crystal's structure and ground state.", "The crystal's relaxation began in space group Im-3 with 20 atoms in the primitive cell, and didn't keep that symmetry.", "The crystal comes out as a metal with its U, which suits insulators: a U favours moments, and an order of charges or orbitals that would open a gap can be missed."]}, "run_times": {"this_property": ["r²SCAN+U single point (20 atoms, 108 k-points, spin-polarised): 33 s on 16 vCPUs (Intel Xeon).", "r²SCAN+U ΔSCF core-level binding energy from a ground state and a core-hole run, 4 runs (spin-polarised): from 2.4 min (40 atoms, 54 k-points) to 8.9 min (80 atoms, 3×3×3 k-mesh) on 16 vCPUs, summing to 23 min.", "r²SCAN single point (20 atoms, 108 k-points, spin-polarised): 26 s on 16 vCPUs (Intel Xeon).", "r²SCAN ΔSCF core-level binding energy from a ground state and a core-hole run, 2 runs (80 atoms, 3×3×3 k-mesh, spin-polarised): 6.0 to 9.2 min each on 16 vCPUs (AMD EPYC).", "Together these used 11 vCPU-hours."]}}